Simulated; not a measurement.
{"material": "P6₃/mmc Pt₂B(0001) on Pm-3m NdHg(110)", "family": "joints between two conductors", "design": {"substrate": "NdHg", "film": "Pt2B", "fit": 1}, "method": "One abrupt interface between two stoichiometric slabs in vacuum, at 0 K, with the film strained to the substrate. Indices are on the axes of each space group's standard setting. Each crystal was relaxed beforehand in r²SCAN+rVV10 in VASP. The learned potential PET-MAD ranked its faces and endings, and with D3 chose the arrangement, and but for magnetic metals and some other magnets set the film's thinning and inner displacements and each slab's far face, which DFT holds as they are. r²SCAN+rVV10 in our DFT code (PAW, 480 eV, dipole correction) relaxed up to 6 Å on each side of the interface, and the same atoms of each slab alone, for up to three pairs of endings. The values are those of the pair with the highest work of separation less the cost of its two cuts, which is the potential's less what the bare slabs gain in DFT.", "check_against_measurements": {"summary": "The works were compared with published values for 30 pairs. The 6 pairs of solid elements, whose values rest on estimated surface energies, were 0.27 J/m² off (root mean square), but the 24 of a metal on a carbide, nitride or boride, mostly measured as liquid drops and then raised by 28% (the median by which the solid metals' calculated surface energies exceed their liquids' measured surface tensions), were 1.3 J/m² too high on average, and their differences hardly beat predicting none (1.15 against 1.26 J/m²). The work functions of 41 faces, nearly all of elements, were 0.31 eV off, and 0.11 eV too low on average. Works between other compounds, and the distance, are unchecked. About a fifth of the library was added after this comparison: most of its magnets, ordered alloys and semimetals, every crystal of over 24 atoms, and those with Pr, Nd or a noble gas.", "properties": {"work of separation": {"bar": "missed, with an error in a change of 1.18 J/m², against a bar of 0.45 and 1.44 for predicting no change", "least_change_taken_as_resolved": "1.45 J/m²"}, "contact potential": {"bar": "missed, with an error in a change of 0.41 eV, against a bar of 0.30 and 0.82 for predicting no change", "least_change_taken_as_resolved": "0.45 eV"}}}, "warnings": ["The 4f electrons of Nd are held in the core, as for a trivalent atom, by pslibrary's PAW files with an added f projector that was set by agreement with VASP.", "Nothing tests how far the two crystals would react in time, or whether this interface could be grown. Other faces, endings or oxygen contents can give very different values."], "substrate": {"formula": "NdHg", "space_group": "Pm-3m", "lattice_lengths_A": [3.8, 3.8, 3.8], "face": "(110)", "cells_in_the_ending": 1, "outer_planes_before_relaxing": "NdHg, NdHg at 2.7 Å", "on_the_relaxed_bare_face": "each element's outermost atom lies at a depth of 0.0 Å for Nd and 0.0 Å for Hg", "bare_work_function_eV": 3.48}, "film": {"formula": "Pt2B", "space_group": "P6_3/mmc", "lattice_lengths_A": [2.923, 2.923, 10.326], "face": "(0001)", "cells_in_the_ending": 1, "outer_planes_before_relaxing": "Pt, B at 1.4 Å, Pt at 2.8 Å", "on_the_relaxed_bare_face": "each element's outermost atom lies at a depth of 0.0 Å for Pt and 1.4 Å for B", "note": "The lattice lengths are the unstrained crystal's, and the bare levels the strained film's.", "bare_work_function_eV": 5.4}, "fit": "11 cells of Pt₂B(0001) on 4 of NdHg(110), with [5-4-10] along [001], in 81.7 Å² and 139 atoms; the film is strained by +3.4% and −3.0% in the plane and −0.1% along its normal", "values": {"work_of_separation_J_per_m2": 3.29, "shortest_distance_across_A": 2.73, "contact_potential_eV": 1.92}, "standard_errors": {}, "definitions": {"work_of_separation_J_per_m2": "The energy to part the interface into two relaxed slabs, with the film still strained.", "shortest_distance_across_A": "The shortest distance between an atom of the substrate and one of the film.", "contact_potential_eV": "The film's work function less the substrate's, on the bare faces that join."}, "search": ["the learned potential PET-MAD, with D3's dispersion, relaxed 32 placings, and has a work of separation of 3.06 J/m² for this one", "NdHg ends, before relaxing and in one cell of its face, in NdHg, NdHg at 2.7 Å", "Pt₂B ends, before relaxing and in one cell of its face, in Pt, B at 1.4 Å, Pt at 2.8 Å", "the potential has no spin, and was given La in place of Nd"], "other_endings": [], "bonding": "shortest distance across 2.73 Å (Pt–Hg, the film's atom first); contacts within 1.17 times their covalent radii and 0.7 Å of both atoms' shortest: Pt–Hg 9.8 per nm² at 2.73–3.06 Å, Pt–Nd 14.7 per nm² at 2.80–3.43 Å", "structure": {"cell_A": [[7.6, 0.0, 0.0], [0.0, 10.748, 0.0], [0.0, 0.0, 40.32]], "symbols": "Nd Hg Nd Hg Nd Hg Nd Hg Nd Hg Nd Hg Nd Hg Nd Hg Nd Hg Nd Hg Nd Hg Nd Hg Nd Hg Nd Hg Nd Hg Nd Hg Nd Hg Nd Hg Nd Hg Nd Hg Pt B Pt Pt B Pt Pt B Pt Pt B Pt Pt B Pt Pt B Pt Pt B Pt Pt B Pt Pt B Pt Pt B Pt Pt B Pt Pt B Pt Pt B Pt Pt B Pt Pt B Pt Pt B Pt Pt B Pt Pt B Pt Pt B Pt Pt B Pt Pt B Pt Pt B Pt Pt B Pt Pt B Pt Pt B Pt Pt B Pt Pt B Pt Pt B Pt Pt B Pt Pt B Pt Pt B Pt Pt B Pt Pt B Pt", "substrate_atoms": 40, "positions_from_the_learned_potential_A": [[7.6, 10.73, 6.7], [1.9, 2.67, 6.94], [0.0, 2.68, 9.68], [1.91, 10.75, 9.39], [0.0, 0.0, 12.4], [1.9, 2.69, 12.4], [7.58, 2.71, 15.26], [1.87, 10.73, 15.13], [0.1, 0.33, 18.01], [2.22, 2.75, 18.03], [7.6, 5.36, 6.7], [1.9, 8.04, 6.94], [0.0, 8.06, 9.68], [1.91, 5.37, 9.39], [0.0, 5.37, 12.4], [1.9, 8.06, 12.4], [7.6, 8.03, 15.21], [1.93, 5.38, 15.13], [7.56, 5.16, 18.04], [1.62, 8.02, 18.05], [3.8, 10.73, 6.7], [5.7, 2.67, 6.94], [3.8, 2.68, 9.68], [5.71, 10.75, 9.39], [3.8, 0.0, 12.4], [5.7, 2.69, 12.4], [3.74, 2.65, 15.19], [5.73, 0.01, 15.15], [3.85, 10.36, 18.04], [5.4, 2.66, 17.91], [3.8, 5.36, 6.7], [5.7, 8.04, 6.94], [3.8, 8.06, 9.68], [5.71, 5.37, 9.39], [3.8, 5.37, 12.4], [5.7, 8.06, 12.4], [3.81, 8.09, 15.3], [5.66, 5.36, 15.13], [3.85, 5.63, 18.02], [6.07, 8.08, 18.03], [2.12, 9.34, 33.62], [1.03, 10.63, 32.29], [2.13, 9.35, 30.84], [1.06, 10.62, 28.48], [2.16, 9.34, 27.09], [1.06, 10.62, 25.71], [2.09, 9.36, 23.33], [0.95, 10.65, 21.96], [2.05, 9.42, 20.53], [4.19, 0.55, 33.62], [3.1, 1.84, 32.29], [4.2, 0.56, 30.84], [3.14, 1.83, 28.48], [4.24, 0.54, 27.09], [3.13, 1.83, 25.71], [4.19, 0.55, 23.4], [3.07, 1.85, 22.02], [4.19, 0.6, 20.65], [6.96, 10.32, 33.62], [5.86, 0.86, 32.29], [6.97, 10.33, 30.84], [5.9, 0.85, 28.48], [7.0, 10.32, 27.09], [5.9, 0.85, 25.71], [6.93, 10.3, 23.37], [5.87, 0.89, 22.03], [6.84, 10.31, 20.59], [3.5, 3.48, 33.62], [2.41, 4.77, 32.29], [3.51, 3.49, 30.84], [2.45, 4.76, 28.48], [3.54, 3.48, 27.09], [2.44, 4.76, 25.71], [3.5, 3.49, 23.33], [2.45, 4.79, 22.01], [3.53, 3.53, 20.52], [6.27, 2.5, 33.62], [5.17, 3.79, 32.29], [6.28, 2.51, 30.84], [5.21, 3.78, 28.48], [6.31, 2.5, 27.09], [5.21, 3.78, 25.71], [6.24, 2.54, 23.35], [5.17, 3.8, 21.93], [6.32, 2.49, 20.55], [1.43, 1.53, 33.62], [0.34, 2.82, 32.29], [1.44, 1.53, 30.84], [0.37, 2.81, 28.48], [1.47, 1.52, 27.09], [0.37, 2.81, 25.71], [1.41, 1.53, 23.35], [0.32, 2.79, 22.0], [1.43, 1.51, 20.54], [2.81, 6.41, 33.62], [1.72, 7.7, 32.29], [2.82, 6.42, 30.84], [1.75, 7.69, 28.48], [2.85, 6.41, 27.09], [1.75, 7.69, 25.71], [2.77, 6.45, 23.36], [1.66, 7.75, 21.95], [2.74, 6.42, 20.58], [5.57, 5.44, 33.62], [4.48, 6.73, 32.29], [5.59, 5.44, 30.84], [4.52, 6.71, 28.48], [5.62, 5.43, 27.09], [4.52, 6.72, 25.71], [5.56, 5.46, 23.32], [4.44, 6.71, 21.96], [5.59, 5.41, 20.52], [0.74, 4.46, 33.62], [7.25, 5.75, 32.29], [0.75, 4.47, 30.84], [7.28, 5.74, 28.48], [0.78, 4.45, 27.09], [7.28, 5.74, 25.71], [0.74, 4.47, 23.38], [7.26, 5.74, 21.97], [0.8, 4.41, 20.63], [4.88, 8.37, 33.62], [3.79, 9.66, 32.29], [4.9, 8.37, 30.84], [3.83, 9.65, 28.48], [4.93, 8.36, 27.09], [3.82, 9.65, 25.71], [4.83, 8.37, 23.34], [3.74, 9.67, 21.95], [4.79, 8.35, 20.57], [0.05, 7.39, 33.62], [6.55, 8.68, 32.29], [0.06, 7.4, 30.84], [6.59, 8.67, 28.48], [0.09, 7.38, 27.09], [6.59, 8.67, 25.71], [0.01, 7.4, 23.32], [6.47, 8.63, 21.96], [0.02, 7.38, 20.53]], "relaxed_positions_A": [[7.6, 10.73, 6.7], [1.9, 2.67, 6.94], [0.0, 2.68, 9.68], [1.91, 10.75, 9.39], [0.0, 0.0, 12.4], [1.9, 2.69, 12.4], [7.58, 2.71, 15.16], [1.84, 10.7, 15.06], [0.18, 0.22, 17.87], [2.13, 2.76, 17.93], [7.6, 5.36, 6.7], [1.9, 8.04, 6.94], [0.0, 8.06, 9.68], [1.91, 5.37, 9.39], [0.0, 5.37, 12.4], [1.9, 8.06, 12.4], [7.59, 7.97, 15.2], [1.96, 5.34, 14.99], [7.56, 5.24, 17.87], [1.74, 7.95, 17.96], [3.8, 10.73, 6.7], [5.7, 2.67, 6.94], [3.8, 2.68, 9.68], [5.71, 10.75, 9.39], [3.8, 0.0, 12.4], [5.7, 2.69, 12.4], [3.75, 2.58, 15.16], [5.79, -0.01, 15.09], [3.9, 10.35, 17.89], [5.51, 2.6, 17.76], [3.8, 5.36, 6.7], [5.7, 8.04, 6.94], [3.8, 8.06, 9.68], [5.71, 5.37, 9.39], [3.8, 5.37, 12.4], [5.7, 8.06, 12.4], [3.81, 8.11, 15.18], [5.63, 5.32, 15.04], [3.86, 5.51, 17.84], [6.02, 8.04, 17.94], [2.14, 9.38, 33.44], [1.05, 10.67, 32.11], [2.15, 9.39, 30.66], [1.08, 10.66, 28.3], [2.18, 9.38, 26.92], [1.08, 10.66, 25.53], [2.06, 9.39, 23.1], [0.91, 10.67, 21.78], [2.04, 9.45, 20.32], [4.21, 0.59, 33.44], [3.12, 1.88, 32.11], [4.22, 0.6, 30.66], [3.16, 1.87, 28.3], [4.26, 0.58, 26.92], [3.15, 1.87, 25.53], [4.17, 0.57, 23.2], [3.04, 1.86, 21.87], [4.16, 0.66, 20.47], [6.98, 10.36, 33.44], [5.88, 0.9, 32.11], [6.99, 10.37, 30.66], [5.92, 0.89, 28.3], [7.02, 10.36, 26.92], [5.92, 0.89, 25.53], [6.9, 10.31, 23.18], [5.84, 0.9, 21.85], [6.79, 10.29, 20.42], [3.52, 3.52, 33.44], [2.43, 4.81, 32.11], [3.53, 3.53, 30.66], [2.47, 4.8, 28.3], [3.56, 3.52, 26.92], [2.46, 4.8, 25.53], [3.51, 3.51, 23.12], [2.43, 4.8, 21.82], [3.53, 3.54, 20.31], [6.29, 2.54, 33.44], [5.19, 3.83, 32.11], [6.3, 2.55, 30.66], [5.23, 3.82, 28.3], [6.33, 2.54, 26.92], [5.23, 3.82, 25.53], [6.23, 2.56, 23.16], [5.16, 3.83, 21.72], [6.3, 2.5, 20.38], [1.45, 1.57, 33.44], [0.36, 2.86, 32.11], [1.46, 1.57, 30.66], [0.39, 2.85, 28.3], [1.49, 1.56, 26.92], [0.39, 2.85, 25.53], [1.38, 1.54, 23.15], [0.29, 2.81, 21.82], [1.42, 1.53, 20.37], [2.83, 6.45, 33.44], [1.74, 7.74, 32.11], [2.84, 6.46, 30.66], [1.77, 7.73, 28.3], [2.87, 6.45, 26.92], [1.77, 7.73, 25.53], [2.73, 6.49, 23.17], [1.65, 7.76, 21.76], [2.76, 6.42, 20.4], [5.59, 5.48, 33.44], [4.5, 6.77, 32.11], [5.61, 5.48, 30.66], [4.54, 6.75, 28.3], [5.64, 5.47, 26.92], [4.54, 6.76, 25.53], [5.56, 5.48, 23.08], [4.41, 6.72, 21.81], [5.6, 5.44, 20.29], [0.76, 4.5, 33.44], [7.27, 5.79, 32.11], [0.77, 4.51, 30.66], [7.3, 5.78, 28.3], [0.8, 4.49, 26.92], [7.3, 5.78, 25.53], [0.77, 4.47, 23.19], [7.26, 5.73, 21.79], [0.78, 4.42, 20.45], [4.9, 8.41, 33.44], [3.81, 9.7, 32.11], [4.92, 8.41, 30.66], [3.85, 9.69, 28.3], [4.95, 8.4, 26.92], [3.84, 9.69, 25.53], [4.8, 8.39, 23.16], [3.71, 9.71, 21.77], [4.79, 8.36, 20.41], [0.07, 7.43, 33.44], [6.57, 8.72, 32.11], [0.08, 7.44, 30.66], [6.61, 8.71, 28.3], [0.11, 7.42, 26.92], [6.61, 8.71, 25.53], [-0.01, 7.41, 23.12], [6.46, 8.65, 21.8], [0.04, 7.38, 20.33]], "largest_force_eV_per_A": 0.051}, "run_times": ["structure search with the learned potential PET-MAD and D3 (139 atoms): 158 s on 16 vCPUs (Intel Xeon).", "r²SCAN+rVV10 relaxation of a slab in our DFT code, 3 runs (40 to 139 atoms): 71 to 402 s each on 16 vCPUs (AMD EPYC).", "r²SCAN+rVV10 single point of a slab in our DFT code, 3 runs (40 to 139 atoms): 76 to 475 s each on 16 vCPUs (AMD EPYC, Intel Xeon)."]}